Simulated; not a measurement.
{"conductor": "W (bcc)", "boundary": "Σ5 (210)[001] symmetric tilt boundary", "disorientation_deg": 36.9, "guest": "C", "series": ["The resistance that guests add to the Σ5 (210)[001] symmetric tilt boundary of W (bcc)", "The resistance that C adds to conductors' grain boundaries"], "method": "Landauer transmission at zero bias between two semi-infinite perfect crystals, from plane-wave PAW DFT in our DFT code, in r²SCAN, PBEsol, LAK (the meta-GGA of Lebeda, Aschebrock and Kümmel) and PBEsol+SOC (with spin–orbit coupling), all on one structure. The junction's potential comes from a slab of 278 atoms, with about 15 Å or more of each crystal, k-points that span 38 Å or more, a Gaussian smearing of 0.1 eV and no search for lower electronic states. Each crystal's potential comes from a bulk run of its own. The plane waves fade out smoothly around 390 eV in r²SCAN, 390 eV in PBEsol, 570 eV in LAK and 390 eV in PBEsol+SOC. The conductance per area, G, is averaged over the electrons' energies at 300 K, with the atoms at rest, and is summed over 447 inequivalent k-points in r²SCAN, which the program refined. With G₁ and G₂ the perfect crystals' ballistic conductances, the specific resistance is 1/G − (1/G₁ + 1/G₂)/2, a formula that takes the arriving electrons' directions to be randomised. 1 fΩ m² is 10⁻¹⁵ Ω m². Those sizes and methods are of the cell with 1.11 guests per nm². The clean boundary has the same cutoffs, in its own repeat.", "structure_found_by": "The clean boundary is flat, ordered and at 0 K. 7,752 trials on interatomic potentials, ranked by the learned potential PET-MAD, proposed its forms. r²SCAN relaxed the best in a periodic bicrystal, whose boundaries are about 13 Å apart, and this is the lowest that ended soundly, or the simplest that ties with it. It was then set between two perfect crystals at r²SCAN's lattice, which were held at the offset of that bicrystal's grains, and r²SCAN relaxed the 20 Å between them again, in a slab with about 7 Å or more of each. At 1.11 guests per nm², a learned potential proposed the guest's sites, r²SCAN relaxed 6 of them, and the lowest sound one was taken. Every cell was relaxed as a bicrystal with guests at one of its two boundaries, whose grains could part and slide, and then between perfect crystals as the clean one was. The guests are an ordered array, and not a random one. The dilute guest had no moment over 0.1 μB, so no cell has spin.", "tests": "On 15 ordered grain boundaries in 11 conductors, 25 Å of each crystal in the slab changed the resistance by at most 0.5%. Relaxing a region about 10 Å thicker around each of those boundaries changed its resistance by at most 2%. As a second code, SIESTA with TBtrans repeated 200 of our smaller ordered boundaries in PBEsol, on the same structures and by the same formula. Of those, 95 had a guest, and 183 were drawn at random. It gave no result on 2 more. Our DFT code's whole resistance differed from SIESTA's by a median 1.3%, and by at most 20%. In seven null tests, in which the guest was the host's own atom in a shaken supercell, the resistance came within 1.5% of the clean boundary's, and our margin for a real change is twice that. Without the refined run, what the guests add in the main method moved by a median 0.2% of the clean boundary's resistance, and by at most 3%, in 51 cells of 19 cases. A null test at copper's coherent twin was then 3.6% off, so without that run the margin is 7% at a boundary that reflects under a tenth.", "lab_check": "We found no usable measurement of what a known amount of an impurity adds to a boundary's resistance. On elemental metals' clean boundaries this method missed its lab check, as in earlier studies, since real polycrystals resisted up to several times as much.", "the_dilute_site": {"about": "In r²SCAN, PBEsol and RPBE, on r²SCAN's structures, scaled to each method's lattice, at a fixed length and at 0 K. A negative energy favours the boundary over the guest's lowest site in the bulk. In 20 tests, twice the area moved such an energy by about 0.04 eV on average (3 to 6% of the mean size), and by 0.2 eV at most. The lab check above isn't of these energies.", "sort": "an added atom", "distance_from_the_boundary's_plane_A": 0.65, "segregation_energy_eV": {"r²SCAN": -2.87, "PBEsol": -2.76, "RPBE": -2.61}}, "by_coverage": [{"guests_per_nm2": 1.11, "guests'_spacing_along_their_rows_and_between_those_A": [7.1, 12.7], "doubts": ["Some of these results are doubtful; see the notes after them."], "results": {"r²SCAN": {"specific_resistance_fOhm_m2": 1.54, "conductance_per_fOhm_m2": 0.3686, "perfect_crystal's_ballistic_conductance_per_fOhm_m2": 0.853, "percent_of_channels_reflected": 56.8, "program's_estimate_of_the_k_sum's_error_in_the_conductance_percent": 0.7}, "PBEsol": {"specific_resistance_fOhm_m2": 1.43, "conductance_per_fOhm_m2": 0.3998, "perfect_crystal's_ballistic_conductance_per_fOhm_m2": 0.934, "percent_of_channels_reflected": 57.2, "program's_estimate_of_the_k_sum's_error_in_the_conductance_percent": 0.6}, "LAK": {"specific_resistance_fOhm_m2": 1.77, "conductance_per_fOhm_m2": 0.3214, "perfect_crystal's_ballistic_conductance_per_fOhm_m2": 0.747, "percent_of_channels_reflected": 57.0, "program's_estimate_of_the_k_sum's_error_in_the_conductance_percent": 0.7}, "PBEsol+SOC": {"specific_resistance_fOhm_m2": 1.68, "conductance_per_fOhm_m2": 0.3392, "perfect_crystal's_ballistic_conductance_per_fOhm_m2": 0.791, "percent_of_channels_reflected": 57.1, "program's_estimate_of_the_k_sum's_error_in_the_conductance_percent": 0.9}}, "clean_boundary's_specific_resistance_fOhm_m2": {"r²SCAN": 1.41, "PBEsol": 1.33, "LAK": 1.59, "PBEsol+SOC": 1.59}, "added_resistance_fOhm_m2": {"r²SCAN": 0.13, "PBEsol": 0.1, "LAK": 0.18, "PBEsol+SOC": 0.09}, "added_as_percent_of_the_clean": {"r²SCAN": 9, "PBEsol": 7, "LAK": 11, "PBEsol+SOC": 6}, "agreement": "All 4 methods with a value have it raise the resistance, by 6% to 11%.", "in_r²SCAN": {"guest's_neighbours_within_1.25_times_its_shortest_bonds_A": {"W": [2.11, 2.11, 2.12, 2.12, 2.14, 2.23]}, "widening_over_the_clean_boundary_A": 0.03, "grains'_slide_from_the_start_A": 0.07, "largest_change_in_a_distance_under_3.5_A_from_the_start_A": 0.03, "guest's_Bader_charge_e": -1.72}, "notes_on_the_results": {"doubts": ["In r²SCAN and PBEsol and LAK and PBEsol+SOC this cell or the clean one lacks the second, refined self-consistent run, so their difference is less sure.", "In the transmission's longer slab r²SCAN leaves a force of 0.14 eV/Å on a relaxed atom."]}}], "the_boundary": {"about": "In r²SCAN, for the clean boundary in the periodic bicrystal. A bond joins atoms within 3.83 Å. An atom is disturbed if its neighbours lie, as a root mean square, over a tenth of the shortest bond from their places in either grain.", "lattice_constants_A": [3.169, 3.169, 3.169], "energy_J_m2": 2.856, "excess_volume_A3_per_A2": 0.3, "repeat's_area_A2": 89.8, "the_boundary's_plane_is": "no mirror or glide plane", "disturbed_atoms_per_nm2": 36.7, "net_bonds_missing_per_nm2": 4.5, "shortest_distances_A": {"bicrystal": {"W–W": 2.52}, "bulk": {"W–W": 2.74}}}, "structure_at_1.11_guests_per_nm2": {"guest's_place_among_the_atoms_between_counted_from_0": 52, "repeat_in_the_plane_A": [[12.676, 0.0, 0.0], [0.0, 7.0861, 0.0]], "lower_crystal": {"fills_the_heights_below_A": 3.429, "vectors_A": [[3.169, 0.0, 0.0], [0.0, 7.0861, 0.0], [-1.5845, 2.1258, 0.7086]], "atoms_A": [["W", 2.4, 7.087, 6.617]]}, "atoms_between_A": [["W", 8.743, 5.67, 3.778], ["W", 11.907, 5.67, 3.783], ["W", 2.395, 5.67, 3.778], ["W", 5.569, 5.671, 3.774], ["W", 7.158, 0.709, 4.489], ["W", 10.326, 0.708, 4.497], ["W", 0.812, 0.708, 4.497], ["W", 3.98, 0.709, 4.489], ["W", 5.569, 2.831, 5.19], ["W", 8.743, 2.83, 5.2], ["W", 11.907, 2.829, 5.208], ["W", 2.395, 2.83, 5.2], ["W", 3.98, 4.962, 5.902], ["W", 7.158, 4.962, 5.902], ["W", 10.328, 4.958, 5.913], ["W", 0.81, 4.958, 5.914], ["W", 5.569, 0.005, 6.603], ["W", 8.751, 0.001, 6.615], ["W", 2.387, 0.001, 6.615], ["W", 11.907, -0.005, 6.644], ["W", 7.161, 2.119, 7.327], ["W", 3.977, 2.119, 7.327], ["W", 10.329, 2.115, 7.349], ["W", 0.809, 2.115, 7.349], ["W", 5.569, 4.243, 7.984], ["W", 8.743, 4.246, 8.014], ["W", 2.395, 4.246, 8.014], ["W", 11.907, 4.237, 8.047], ["W", 7.163, 6.392, 8.718], ["W", 3.975, 6.392, 8.718], ["W", 10.331, 6.378, 8.767], ["W", 0.806, 6.378, 8.767], ["W", 5.569, 1.418, 9.45], ["W", 8.755, 1.402, 9.463], ["W", 2.383, 1.402, 9.463], ["W", 11.907, 1.376, 9.528], ["W", 7.146, 3.539, 10.112], ["W", 3.991, 3.539, 10.112], ["W", 10.312, 3.535, 10.149], ["W", 0.825, 3.535, 10.149], ["W", 5.569, 5.681, 10.688], ["W", 8.694, 5.686, 10.803], ["W", 2.444, 5.686, 10.804], ["W", 11.907, 5.628, 10.956], ["W", 7.165, 0.742, 11.669], ["W", 3.973, 0.742, 11.67], ["W", 10.345, 0.622, 11.787], ["W", 0.792, 0.622, 11.787], ["W", 8.719, 2.899, 12.192], ["W", 2.419, 2.9, 12.192], ["W", 5.569, 2.944, 12.202], ["W", 11.907, 2.909, 12.215], ["C", 5.569, 6.808, 12.608], ["W", 6.918, 5.225, 13.015], ["W", 4.219, 5.225, 13.015], ["W", 9.411, 5.348, 13.305], ["W", 1.727, 5.35, 13.305], ["W", 11.907, 5.265, 13.594], ["W", 7.19, 2.826, 14.313], ["W", 3.949, 2.826, 14.313], ["W", 10.341, 2.825, 14.32], ["W", 0.796, 2.825, 14.32], ["W", 5.569, 0.481, 14.606], ["W", 8.722, 0.603, 14.784], ["W", 2.416, 0.604, 14.784], ["W", 11.907, 0.647, 14.82], ["W", 7.215, 5.547, 15.616], ["W", 3.922, 5.548, 15.616], ["W", 10.33, 5.612, 15.773], ["W", 0.807, 5.612, 15.773], ["W", 5.569, 3.431, 16.356], ["W", 8.761, 3.447, 16.386], ["W", 2.376, 3.447, 16.385], ["W", 11.907, 3.465, 16.4], ["W", 7.156, 1.293, 17.001], ["W", 3.981, 1.293, 17.001], ["W", 10.323, 1.315, 17.041], ["W", 0.815, 1.315, 17.041], ["W", 5.569, 6.284, 17.703], ["W", 8.728, 6.292, 17.767], ["W", 2.409, 6.292, 17.767], ["W", 11.907, 6.3, 17.795], ["W", 7.15, 4.144, 18.47], ["W", 3.987, 4.144, 18.47], ["W", 10.321, 4.149, 18.511], ["W", 0.816, 4.149, 18.511], ["W", 5.569, 2.016, 19.148], ["W", 8.733, 2.021, 19.164], ["W", 2.405, 2.021, 19.164], ["W", 11.907, 2.023, 19.18], ["W", 7.144, 6.987, 19.867], ["W", 3.993, 6.987, 19.867], ["W", 10.313, 6.993, 19.895], ["W", 0.824, 6.993, 19.895], ["W", 5.568, 4.862, 20.582], ["W", 2.406, 4.862, 20.595], ["W", 11.906, 4.865, 20.604], ["W", 8.731, 4.862, 20.595], ["W", 7.149, 2.731, 21.295], ["W", 3.988, 2.731, 21.295], ["W", 0.819, 2.732, 21.309], ["W", 10.318, 2.732, 21.309], ["W", 8.731, 0.612, 22.008], ["W", 5.568, 0.611, 22.002], ["W", 2.405, 0.612, 22.008], ["W", 11.906, 0.612, 22.013], ["W", 10.319, 5.573, 22.726], ["W", 7.15, 5.573, 22.72], ["W", 3.987, 5.573, 22.72], ["W", 0.818, 5.573, 22.726]], "upper_crystal": {"fills_the_heights_above_A": 23.073, "vectors_A": [[-3.169, 0.0, 0.0], [0.0, -7.0861, 0.0], [1.5845, -2.1258, 0.7086]], "atoms_A": [["W", 3.984, 6.989, 19.884]]}}, "run_times": ["r²SCAN relaxation between two leads, in our DFT code (189 atoms): 26 s on one H200.", "r²SCAN relaxation of a bicrystal and its third vector, in our DFT code, 2 runs (146 to 147 atoms): 124 to 205 s each on 32 vCPUs (AMD EPYC, Intel Xeon).", "r²SCAN relaxation between two leads, in our DFT code (190 atoms): 376 s on 32 vCPUs (AMD EPYC).", "r²SCAN transmission in our DFT code, 2 runs (277 to 278 atoms): 9,627 to 17,956 s each on 32 vCPUs (AMD EPYC, Intel Xeon).", "PBEsol transmission in our DFT code, 2 runs (277 to 278 atoms): 7,864 to 11,340 s each on 32 vCPUs (AMD EPYC, Intel Xeon).", "LAK transmission in our DFT code, in which at least one calculation stopped for want of memory (278 atoms): 656 s on 32 vCPUs (AMD EPYC).", "LAK transmission in our DFT code, 2 runs (277 to 278 atoms): 840 to 870 s each on one H100.", "PBEsol+SOC transmission in our DFT code, 2 runs (277 to 278 atoms): 5,677 to 6,145 s each on one H100."]}